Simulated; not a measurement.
{"formula": "Cs2HfBr4F2", "space_group": "I4/mmm", "property": "effective masses", "method": {"name": "r²SCAN+rVV10 without spin–orbit coupling or phonons, as the bare bands' conductivity masses, averaged over each edge's carriers at 300 K", "program": "The DFT code and BoltzTraP2 26.3.1", "known_error": "In our tests against HSE06 with spin–orbit coupling, r²SCAN's mean masses were 8% off for the electrons of 12 semiconductors and 13% off for the holes of nine, which were mostly too light."}, "notes": ["A carrier's mass is the harmonic mean over directions.", "The distance to the next band is the least at one k-point, among the states within 0.1 eV of the edge.", "Values are capped at 50 mₑ. A heavier mass is only rough, and the interpolation's noise can make it far too light.", "Coordinates of k are in the reciprocal axes of the conventional cell.", "The remaining notes are on the crystal's structure and ground state.", "The gap of a halide in r²SCAN+rVV10 is typically 25 to 35% too narrow, by our tests."], "structure": {"cell": {"a": 7.539, "c": 10.222}, "sites": [["Cs", "4d", 0, 0.5, 0.25], ["Hf", "2a", 0, 0, 0], ["Br", "8h", 0.2473, 0.2473, 0], ["F", "4e", 0, 0, 0.1916]], "relaxed_in": "r²SCAN+rVV10", "starting_structure": "a calculated one, made by putting other elements into a structure from the Materials Project or the Crystallography Open Database and relaxing it with the learned potential PET-OMat"}, "values": {"electron_mass_mₑ": 1.6, "electron_masses_by_direction_mₑ": {"in the ab plane": 1.1, "along c": "over 50"}, "electron_density_of_states_mass_mₑ": 3.3, "effective_density_of_conduction_states_at_300_K_per_cm3": 1.5e+20, "conduction_bottom_at": "zone-boundary point k = (0, 0, 1)", "distance_to_the_next_conduction_band_eV": 1.16, "hole_mass_mₑ": 1.3, "hole_masses_by_direction_mₑ": {"in the ab plane": 0.89, "along c": "over 50"}, "hole_density_of_states_mass_mₑ": 2.5, "effective_density_of_valence_states_at_300_K_per_cm3": 1e+20, "valence_top_at": "Γ", "distance_to_the_next_valence_band_eV": 0.23}, "ground_state": {"method": "r²SCAN+rVV10", "program": "dft", "energy_above_hull_meV_per_atom": 68, "magnetic_order": "none"}, "notes_on_the_results": {"notes": ["Electrons, whose edge lies at the zone-boundary point k = (0, 0, 1): 1.08 mₑ in the ab plane and 96 along c, with a harmonic mean of 1.61. Their density-of-states mass, with all bands and valleys, is 3.27 mₑ. At the edge's own wavevector, the next band lies 1.47 eV higher. Among the states within 0.1 eV of the edge, that vertical distance falls to about 1.16 eV.", "Holes, whose edge lies at Γ: 0.89 mₑ in the ab plane and 70 along c, with a harmonic mean of 1.32. Their density-of-states mass, with all bands and valleys, is 2.53 mₑ. At the edge's own wavevector, the next band lies 0.34 eV lower. Among the states within 0.1 eV of the edge, that vertical distance falls to about 0.23 eV.", "The remaining notes are on the crystal's structure and ground state.", "The crystal's relaxation began in space group Fmmm with 9 atoms in the primitive cell, and ended within 0.03 Å of the higher symmetry of space group I4/mmm."]}, "run_times": {"this_property": ["r²SCAN+rVV10 single point with band energies (9 atoms, 3×3×3 k-mesh, bands at 27 k-points): 7 s on 4 vCPUs (AMD EPYC).", "r²SCAN+rVV10 single point with band energies, 4 runs (9 atoms, 3×3×3 k-mesh): from 8 s (bands at 110 k-points) to 28 s (bands at 320 k-points) on 16 vCPUs, summing to 64 s.", "BoltzTraP2, band interpolation and Boltzmann transport (9 atoms, 4 bands, 351 irreducible k-points): 4 s on 4 vCPUs (AMD EPYC).", "Together these used 18 vCPU-minutes."]}}